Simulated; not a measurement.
{"material": "amorphous SiO₂/largely crystalline HfO₂ with an oxide layer of Sn, at 3.6×10¹⁴ cations/cm²", "family": "thinner and thicker dipole layers between amorphous silica and largely crystalline hafnia", "design": {"dopant": "Sn", "codopant": null, "share": 50, "cations": 4}, "added_cations_1e14_per_cm2": {"Sn": 3.63}, "method": "Learned potentials made this structure. NEP89 quenched the two films, and PET-MAD relaxed them, and then, with every mass set to 25 u, melted the middle of the stack at 5000 K, held it at 3200 K for 4.5 ps, cooled it to 1400 K in 9 ps and then to 100 K, and relaxed it. r²SCAN at 500 eV (PAW, Γ point, dipole correction) then relaxed it for up to 12 steps, towards 0.12 eV/Å. Atoms tagged 0 stayed where the potentials put them, and those tagged 2 moved as one body. The undoped stacks' and crystalline oxides' values were calculated beforehand in the DFT code, with the same PAW files. A threshold shift is the vacuum step of a blank, which is the same stack with a layer of HfO₂, less this stack's. The blank's layer has as many cations as this one. What HSE06 adds to the blank is taken from a blank with eight. No cell was tested for whether bonds still join the silica to the hafnia.", "check_against_measurements": "At this dose the method failed its check. With La, Al and Y, mean shifts from the blank were 0.165 V off, where predicting no shift gives 0.166, though the three came out in the measured order. From the stack with no layer, which wasn't the check's zero, they were 0.05 V off. The measured values were interpolated or scaled from other doses, and the other elements and quantities are unchecked at this one. No measured shift was compared for Sn.", "limits": "There is no silicon channel, gate metal or fixed charge, and the layer was put at the interface by hand. The potentials have no explicit long-range electrostatics. PET-MAD's energies favour large dipoles more than r²SCAN's do, so it probably exaggerates differences between layers. The slab's free faces can set its gap. The melt's height is fixed by an assumed volume for each oxide, which the added thickness mostly repeats.", "note": "This is one small glass. Its step scatters from glass to glass by 0.6 to 1.2 V, depending on the layer, so only the mean of many is a prediction. A state's shares are as the DFT code divides it among the atoms, and another division would give other shares.", "zero_of_the_shifts": "The blank only adds HfO₂ to HfO₂, which should shift nothing, yet its vacuum step lies 0.21 ± 0.05 V from that of the stack with no layer, for an unknown cause. So the zero of these shifts is unsure by about that much, and those from the blank were mostly more negative than the measured ones. This layer's mean shift is negative from the blank and positive from the stack with no layer, so the calculation doesn't show which way it moves a threshold.", "threshold_shift_of_all_cells_V": {"mean": -0.082, "standard_error": 0.066, "cells": 118, "mean_from_the_stack_with_no_layer": 0.111}, "r2SCAN": {"vacuum_step_hafnia_less_silica_eV": -1.087, "slab_gap_eV": 3.181, "highest_filled_state_shares": {"O": 0.94, "Si": 0.0, "Hf": 0.05, "Sn": 0.0}, "lowest_empty_state_shares": {"O": 0.54, "Si": 0.02, "Hf": 0.14, "Sn": 0.29}, "threshold_shift_V": 0.1, "largest_force_left_eV_per_angstrom": 0.5, "dopants": {"Sn": {"effective_coordination_number": 5.07, "oxygen_bond_angstrom": 2.029, "share_of_its_oxygens_on_Si": 0.32, "share_of_its_oxygens_on_Hf": 0.74}}, "Si_O_Si_bridges": 42, "oxygens_on_one_Si": 12, "O_O_bonds": 0}, "structure_from_the_learned_potentials": {"cell_angstrom": [10.5, 10.5, 28.0], "elements": "O O Si O O O O O O Si Si O Si Si Si O O O Si O O O Si O O O Si Si O O Si O O O Si O Si O O Si O O O O O Si O Si O Si Si O O Si Si Si O O O O O Si O O O O Si Si O O O O Hf Hf O Hf O O Hf O Hf O O Hf Hf O Hf O Hf O O O O O O Hf O O O O O Hf O Hf O O Hf Hf O O Hf O O O O O O O O O Hf O O O O Hf O O Hf Hf Hf O O Hf O Hf Hf O O O O O Hf O O Sn Sn O O O Sn O O O Sn O", "tags": "100001000111110101000100000111101001000111011101100111001001000100101010111212121111222121222211111122111121212122212122121122121111222222221122111111111111", "positions_angstrom": [[5.41, 4.438, 10.26], [2.27, 1.735, 8.488], [4.449, 5.534, 6.29], [8.019, 7.15, 5.298], [8.524, 3.012, 6.522], [10.239, 5.283, 10.481], [5.318, 6.712, 5.55], [0.569, 9.319, 8.738], [6.514, 10.289, 7.788], [2.895, 0.763, 9.622], [1.71, 7.583, 12.529], [5.856, 8.463, 9.786], [8.11, 3.924, 12.656], [0.578, 1.233, 11.591], [6.81, 8.898, 8.606], [6.488, 0.813, 11.511], [5.598, 1.404, 5.925], [8.326, 9.091, 9.254], [6.651, 0.181, 6.19], [6.735, 7.722, 7.496], [9.37, 0.597, 7.942], [1.007, 1.293, 13.205], [8.494, 4.187, 7.635], [1.124, 5.967, 8.413], [9.398, 8.479, 6.989], [2.342, 7.92, 7.267], [1.857, 1.486, 6.9], [9.774, 3.763, 10.262], [4.304, 1.114, 10.293], [2.905, 6.502, 12.703], [8.068, 1.727, 14.669], [7.057, 4.287, 8.335], [4.201, 4.363, 12.475], [2.818, 5.676, 6.196], [5.484, 4.293, 8.68], [2.882, 1.874, 15.114], [4.62, 2.615, 6.423], [8.17, 0.663, 5.753], [8.886, 5.684, 7.219], [5.85, 8.195, 11.384], [0.802, 6.636, 16.658], [5.458, 6.672, 11.66], [1.88, 10.378, 6.668], [0.797, 7.129, 13.836], [9.124, 4.733, 13.621], [1.149, 5.947, 10.081], [4.791, 5.529, 7.886], [2.701, 4.92, 12.346], [4.773, 9.316, 11.868], [1.972, 9.331, 7.902], [1.638, 6.504, 6.947], [8.394, 3.691, 11.081], [9.785, 0.289, 11.441], [5.454, 5.053, 11.749], [9.27, 1.555, 6.618], [6.573, 7.714, 5.876], [1.173, 7.33, 10.972], [0.367, 1.914, 6.341], [4.869, 4.063, 5.691], [0.076, 9.594, 16.777], [4.868, 2.918, 8.024], [9.285, 6.987, 6.336], [3.149, 9.836, 8.894], [6.742, 2.064, 15.466], [9.59, 3.572, 8.663], [6.321, 9.27, 5.403], [4.92, 0.448, 11.637], [9.541, 9.507, 8.245], [0.27, 2.682, 10.941], [3.066, 2.214, 6.103], [2.278, 4.959, 10.736], [0.346, 6.641, 5.945], [4.438, 4.742, 18.432], [8.438, 4.717, 18.553], [9.935, 0.68, 18.973], [2.948, 0.858, 21.165], [6.489, 0.37, 19.047], [8.198, 9.949, 20.686], [4.453, 9.616, 18.579], [6.447, 7.544, 22.699], [1.091, 9.671, 18.583], [8.142, 0.283, 16.968], [2.004, 9.144, 12.714], [8.03, 10.389, 12.172], [9.948, 6.105, 21.176], [2.944, 4.731, 22.65], [8.201, 3.44, 22.272], [8.058, 8.129, 17.47], [4.699, 8.692, 22.27], [2.8, 0.724, 18.92], [1.199, 7.221, 20.884], [4.696, 1.976, 20.879], [4.698, 7.223, 20.881], [2.946, 9.981, 22.633], [6.523, 7.994, 15.364], [8.484, 9.581, 18.72], [7.924, 2.794, 17.948], [1.85, 0.64, 10.835], [8.088, 2.359, 13.175], [2.657, 3.77, 17.722], [9.946, 7.543, 22.699], [2.948, 6.104, 21.176], [9.414, 7.804, 15.057], [8.084, 9.056, 15.682], [2.548, 9.465, 15.407], [4.948, 2.833, 17.887], [6.447, 6.108, 21.173], [3.121, 1.864, 17.22], [9.952, 2.291, 22.693], [10.247, 3.65, 18.315], [8.198, 8.695, 22.271], [6.69, 4.647, 12.69], [8.203, 4.7, 20.693], [1.202, 1.975, 20.874], [1.193, 9.947, 20.686], [4.853, 5.659, 16.788], [6.45, 9.987, 22.642], [5.594, 8.126, 18.229], [4.703, 9.948, 20.687], [9.953, 4.733, 22.65], [1.152, 5.193, 18.107], [2.948, 2.288, 22.699], [6.52, 5.552, 18.872], [4.71, 0.405, 17.011], [4.693, 4.697, 20.694], [4.697, 3.44, 22.274], [1.739, 4.06, 13.312], [6.448, 4.734, 22.644], [1.112, 2.8, 14.761], [6.412, 6.83, 17.006], [9.755, 5.754, 15.225], [2.863, 5.894, 19.046], [8.196, 7.224, 20.882], [9.95, 0.856, 21.166], [6.448, 2.294, 22.695], [1.198, 8.691, 22.271], [6.448, 0.858, 21.168], [2.95, 7.541, 22.702], [9.947, 9.985, 22.641], [8.199, 1.975, 20.88], [9.945, 5.938, 19.06], [2.739, 8.667, 18.301], [1.201, 3.44, 22.272], [1.198, 4.696, 20.691], [8.274, 5.524, 16.608], [9.74, 1.94, 17.411], [0.962, 8.287, 15.555], [10.084, 8.608, 19.234], [7.303, 8.587, 12.016], [1.102, 1.709, 16.744], [2.722, 0.146, 13.85], [4.184, 1.033, 12.937], [8.125, 0.108, 14.199], [0.53, 4.346, 15.862], [6.412, 1.552, 17.384], [9.496, 2.146, 15.338]]}, "structure_after_r2SCAN": {"cell_angstrom": [10.5, 10.5, 28.0], "elements": "O O Si O O O O O O Si Si O Si Si Si O O O Si O O O Si O O O Si Si O O Si O O O Si O Si O O Si O O O O O Si O Si O Si Si O O Si Si Si O O O O O Si O O O O Si Si O O O O Hf Hf O Hf O O Hf O Hf O O Hf Hf O Hf O Hf O O O O O O Hf O O O O O Hf O Hf O O Hf Hf O O Hf O O O O O O O O O Hf O O O O Hf O O Hf Hf Hf O O Hf O Hf Hf O O O O O Hf O O Sn Sn O O O Sn O O O Sn O", "tags": "100001000111110101000100000111101001000111011101100111001001000100101010111212121111222121222211111122111121212122212122121122121111222222221122111111111111", "positions_angstrom": [[5.265, 4.363, 10.26], [2.27, 1.735, 8.488], [4.449, 5.534, 6.29], [8.019, 7.15, 5.298], [8.524, 3.012, 6.522], [10.116, 5.426, 10.426], [5.318, 6.712, 5.55], [0.569, 9.319, 8.738], [6.514, 10.289, 7.788], [2.875, 0.765, 9.638], [1.608, 7.91, 12.283], [5.826, 8.435, 9.749], [7.877, 3.869, 12.551], [0.422, 1.309, 11.486], [6.81, 8.898, 8.606], [6.489, 0.622, 11.45], [5.598, 1.404, 5.925], [8.32, 9.101, 9.272], [6.651, 0.181, 6.19], [6.735, 7.722, 7.496], [9.37, 0.597, 7.942], [0.756, 1.29, 13.111], [8.494, 4.187, 7.635], [1.124, 5.967, 8.413], [9.398, 8.479, 6.989], [2.342, 7.92, 7.267], [1.857, 1.486, 6.9], [9.66, 3.888, 10.256], [4.259, 1.055, 10.385], [2.438, 6.619, 12.873], [7.699, 1.561, 14.402], [7.057, 4.287, 8.335], [3.922, 4.487, 12.54], [2.818, 5.676, 6.196], [5.484, 4.293, 8.68], [2.457, 1.936, 15.005], [4.62, 2.615, 6.423], [8.17, 0.663, 5.753], [8.886, 5.684, 7.219], [5.801, 8.085, 11.338], [0.353, 6.524, 16.286], [5.218, 6.621, 11.583], [1.88, 10.378, 6.668], [0.315, 8.035, 13.254], [8.923, 4.584, 13.557], [1.07, 6.028, 10.051], [4.791, 5.529, 7.886], [2.41, 5.042, 12.455], [4.832, 9.228, 11.916], [1.972, 9.331, 7.902], [1.638, 6.504, 6.947], [8.224, 3.839, 10.977], [9.697, 0.314, 11.205], [5.212, 5.013, 11.743], [9.27, 1.555, 6.618], [6.573, 7.714, 5.876], [1.224, 7.499, 10.727], [0.367, 1.914, 6.341], [4.869, 4.063, 5.691], [-0.539, 9.452, 16.398], [4.868, 2.918, 8.024], [9.285, 6.987, 6.336], [3.149, 9.836, 8.894], [6.321, 1.866, 15.122], [9.59, 3.572, 8.663], [6.321, 9.27, 5.403], [4.901, 0.346, 11.701], [9.541, 9.507, 8.245], [0.102, 2.816, 11.008], [3.066, 2.214, 6.103], [2.097, 5.033, 10.829], [0.346, 6.641, 5.945], [3.868, 4.75, 18.197], [7.795, 4.624, 18.369], [9.256, 0.611, 18.706], [2.311, 0.868, 20.91], [5.862, 0.443, 18.806], [7.56, 9.96, 20.431], [3.865, 9.61, 18.355], [5.809, 7.555, 22.444], [0.439, 9.677, 18.283], [7.497, 0.084, 16.73], [2.358, 9.333, 12.337], [8.032, 10.115, 11.933], [9.31, 6.116, 20.921], [2.306, 4.742, 22.394], [7.564, 3.451, 22.017], [7.656, 7.934, 17.204], [4.062, 8.703, 22.015], [2.269, 0.703, 18.743], [0.562, 7.232, 20.628], [4.059, 1.986, 20.624], [4.061, 7.234, 20.626], [2.308, 9.992, 22.378], [6.084, 7.97, 15.145], [7.743, 9.466, 18.474], [7.38, 2.733, 17.63], [1.745, 0.806, 10.767], [7.85, 2.294, 12.968], [2.1, 3.707, 17.642], [9.309, 7.554, 22.444], [2.31, 6.115, 20.921], [8.96, 7.509, 14.739], [7.752, 8.898, 15.443], [2.071, 9.492, 15.229], [4.466, 2.871, 17.55], [5.81, 6.118, 20.918], [2.621, 1.847, 17.094], [9.314, 2.301, 22.437], [9.648, 3.555, 18.312], [7.56, 8.706, 22.016], [6.45, 4.579, 12.676], [7.565, 4.71, 20.438], [0.564, 1.986, 20.619], [0.556, 9.957, 20.43], [4.219, 5.783, 16.608], [5.813, 9.998, 22.387], [5.264, 8.282, 18.074], [4.066, 9.958, 20.432], [9.315, 4.744, 22.395], [0.569, 5.102, 17.968], [2.31, 2.298, 22.444], [5.903, 5.561, 18.667], [4.136, 0.378, 16.77], [4.056, 4.708, 20.438], [4.06, 3.451, 22.019], [1.434, 4.159, 13.395], [5.811, 4.744, 22.389], [0.665, 2.794, 14.652], [5.857, 6.864, 16.786], [9.146, 5.598, 15.257], [2.26, 5.902, 18.804], [7.559, 7.234, 20.626], [9.312, 0.866, 20.911], [5.81, 2.304, 22.44], [0.561, 8.701, 22.015], [5.81, 0.869, 20.912], [2.313, 7.552, 22.447], [9.31, 9.996, 22.386], [7.562, 1.985, 20.624], [9.302, 5.901, 18.758], [2.14, 8.7, 18.035], [0.563, 3.45, 22.017], [0.561, 4.706, 20.436], [7.557, 5.386, 16.435], [9.247, 1.949, 17.233], [0.517, 8.24, 15.239], [9.463, 8.624, 18.936], [7.312, 8.297, 11.91], [0.618, 1.546, 16.661], [2.543, 0.213, 13.77], [4.206, 0.953, 13.027], [7.916, -0.042, 13.937], [-0.065, 4.164, 15.94], [5.878, 1.486, 17.05], [9.06, 2.014, 15.186]]}, "run_times": ["melt and quench of 2 cells with the learned potential PET-MAD, 64 runs (156 atoms): 2,024 to 5,084 s each on 4 vCPUs (AMD EPYC, Intel Xeon).", "r²SCAN relaxation, 128 runs (156 atoms): 91 to 918 s each on 16 vCPUs (AMD EPYC, Intel Xeon).", "HSE06 single point, 4 runs (156 atoms): 401 to 711 s each on 16 vCPUs (AMD EPYC, Intel Xeon)."]}